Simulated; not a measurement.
{"material": "Zr₂Si on c-BN(001)", "family": "contacts to nitride semiconductors", "design": {"semiconductor": "c-BN", "face": "(001)", "contact": "Zr2Si"}, "name": "Zr₂Si on c-BN(001)", "semiconductor": "c-BN", "semiconductor_face": "(001)", "contact": "Zr2Si", "contact_structure": "relaxed from COD 2310931", "contact_space_group": "I4/mcm", "spin": "none, so any magnetic order is left out", "terminating_element": null, "segregated_element": null, "method": "Periodic cells of alternating semiconductor and contact, each with two interfaces and its own orientation of the contact, which takes the strain. The learned potential PET-MAD chose each cell's endings and arrangement. Our DFT code then relaxed all but the semiconductor's middle in r²SCAN (PAW, 480 eV). A barrier joins r²SCAN's Fermi level to the bulk's HSE06 band edges through the electrostatic potential in that middle, with spin–orbit coupling in the valence edge. It and the interface energy are means of the cell's two interfaces. The interface energy is against the bulk semiconductor and the strained contact, whose strain energy is the learned potential's, at the chemical potentials given, which are in the middle of any range that is left free, and against the pure element for any added atoms. That with no reservoir has each cell at the potentials that favour it least, of those that the two crystals allow. A relaxation has settled once its forces are under 0.12 eV/Å and the next step promises under 0.03 eV, or once they are under 0.35 eV/Å and two steps have gained under 0.03 eV.", "check_against_measurements": {"summary": "This method failed its comparison with measurements on such contacts. Against published electron barriers of 13 contacts on GaN and AlN, it was 1.16 eV off (root mean square), though studies of n-type and p-type layers differ by more than that among themselves. Within one study, the difference between two contacts was 1.00 eV off, which is worse than the 0.42 eV of predicting none. AlGaN₂, BN, most compounds and interface energies are unchecked. That comparison came before the search was made to favour stoichiometric faces, and a rerun of most of its cases was still worse than predicting none. The calculated gaps of GaN and AlN are 3.15 and 5.61 eV, against a measured 3.43 (Liu et al., MRS Proceedings) and 6.02 (Physical Review B 82, 075208, 2010). So these values are this method's, and aren't known to be a real contact's.", "properties": {}}, "notes": ["every interface is clean and at 0 K; the search lets the outer 3 to 4 Å of each crystal mix, which for a reactive metal can take up most or all of the contact, as that may be only 11 Å thick", "the search is short and can miss the lowest arrangement, and the barriers have no image lowering or band bending", "the k-mesh is shifted to leave out the zone's centre, so states at a band's very edge aren't sampled; a negative barrier means that the Fermi level lies in the band, and its size is rough", "VASP supplied the band edges' small steps from the k-mesh to the true extrema, and the spin–orbit shift", "in choosing the cells, any more or less N than a stoichiometric face has was priced at whichever end of the semiconductor's range of chemical potentials favours it least"], "electron_barrier_eV": 2.92, "hole_barrier_eV": 2.86, "hse06_band_gap_eV": 5.78, "interface_energy_J_per_m2": 3.19, "interface_energy_with_no_reservoir_J_per_m2": 3.73, "values_are": "means over the cells", "cells_without_a_result": 0, "barrier_standard_error_eV": 0.37, "barrier_standard_error_is": "from the difference between a cell's two interfaces", "chemical_potentials_against_the_elements_eV": {"B": -1.32, "N": -1.32, "Zr": -0.63, "Si": -1.25}, "cells": [{"contact_face": "(211)", "contact_strains_percent": [6.7, -4.8], "area_angstrom2": 45.7, "formula": "B65N66Si8Zr20", "electron_barrier_eV": 2.8, "hole_barrier_eV": 2.98, "interface_energy_J_per_m2": 3.0, "rough_electron_barriers_at_the_semiconductors_upper_and_lower_faces_from_the_field_in_its_middle_eV": [2.17, 3.43], "k_mesh": [6, 4, 1], "largest_force_eV_per_angstrom": 0.276, "relaxation_settled": true, "thickest_mixed_layer_angstrom": 0.0, "contact_atoms": 28, "contact_atoms_over_3.6_angstrom_from_the_semiconductors": 17, "structure_from_the_learned_potential": {"lattice_angstrom": [[2.555, 5.11, 0.0], [-7.665, 2.555, 0.0], [-2.449, -0.238, 29.698]], "species": ["Zr", "Zr", "Zr", "Si", "Si", "Zr", "Zr", "Zr", "Zr", "N", "B", "N", "N", "N", "N", "B", "B", "B", "B", "B", "B", "B", "N", "N", "N", "N", "N", "N", "N", "B", "B", "B", "B", "B", "B", "B", "N", "N", "N", "N", "N", "N", "N", "B", "B", "B", "B", "B", "B", "B", "N", "N", "N", "N", "N", "N", "N", "B", "B", "B", "B", "B", "B", "B", "N", "N", "N", "N", "N", "N", "N", "B", "B", "B", "B", "B", "B", "B", "N", "N", "N", "N", "N", "N", "N", "B", "B", "B", "B", "B", "B", "B", "N", "N", "N", "N", "N", "N", "N", "B", "B", "B", "B", "B", "B", "B", "N", "N", "N", "N", "N", "N", "N", "B", "B", "B", "B", "B", "B", "B", "N", "N", "N", "N", "N", "N", "N", "B", "B", "B", "B", "B", "B", "B", "N", "N", "N", "N", "N", "B", "Zr", "Zr", "Zr", "Zr", "Si", "Si", "Zr", "Zr", "Zr", "Zr", "Si", "Si", "Zr", "Zr", "Zr", "Zr", "Si", "Si", "Zr"], "cartesian_positions_angstrom": [[2.112, 4.576, -12.301], [-2.22, 2.026, -12.271], [-4.959, 3.739, -11.997], [-0.557, 4.288, -11.557], [-4.172, 1.766, -10.411], [0.437, 2.088, -9.942], [-4.265, 6.296, -9.76], [-2.371, 3.762, -9.478], [0.637, 5.465, -9.262], [-7.505, 2.718, -8.625], [-3.949, 1.848, -8.354], [1.33, 2.698, -8.17], [-1.238, 2.48, -8.158], [-3.75, 5.073, -8.133], [-1.25, 5.357, -8.008], [-5.08, 5.105, -7.347], [0.05, 2.594, -7.303], [-2.468, 2.487, -7.226], [-0.078, 0.05, -7.213], [-2.567, 5.127, -7.195], [-4.908, 2.473, -7.109], [-0.111, 5.143, -7.042], [-5.108, 3.785, -6.395], [-5.101, 6.413, -6.364], [0.01, 1.293, -6.345], [-2.535, 3.813, -6.318], [-0.005, 3.83, -6.306], [-2.587, 6.387, -6.254], [-2.536, 1.293, -6.225], [-6.382, 3.823, -5.432], [1.29, 3.836, -5.43], [-3.811, 3.824, -5.417], [-1.269, 3.812, -5.387], [-3.854, 6.403, -5.388], [-1.246, 1.293, -5.378], [-3.827, 1.284, -5.336], [-3.841, 5.103, -4.526], [-6.375, 5.111, -4.538], [-6.394, 2.565, -4.51], [1.293, 5.105, -4.516], [-1.276, 5.1, -4.498], [-3.829, 2.567, -4.497], [-1.262, 2.553, -4.486], [2.559, 5.111, -3.598], [0.015, 2.555, -3.602], [-5.114, 2.56, -3.601], [-5.108, 5.106, -3.613], [0.012, 5.106, -3.603], [-2.544, 2.559, -3.59], [-2.554, 5.108, -3.602], [0.0, 1.278, -2.71], [0.0, 3.832, -2.71], [-5.11, 3.832, -2.71], [-5.11, 6.387, -2.71], [-2.555, 1.278, -2.71], [-2.555, 3.832, -2.71], [-2.555, 6.387, -2.71], [-3.832, 6.387, -1.807], [-6.387, 3.832, -1.807], [-1.278, 6.387, -1.807], [-3.832, 3.832, -1.807], [1.278, 3.832, -1.807], [-1.278, 1.278, -1.807], [-1.278, 3.832, -1.807], [-6.387, 2.555, -0.903], [-6.387, 5.11, -0.903], [-3.832, 2.555, -0.903], [-3.832, 5.11, -0.903], [1.278, 5.11, -0.903], [-1.278, 2.555, -0.903], [-1.278, 5.11, -0.903], [-2.555, 5.11, 0.0], [-5.11, 2.555, 0.0], [0.0, 5.11, 0.0], [-2.555, 2.555, 0.0], [-5.11, 5.11, 0.0], [0.0, 0.0, 0.0], [0.0, 2.555, 0.0], [-2.555, 6.387, 0.903], [-5.11, 3.832, 0.903], [-2.555, 1.278, 0.903], [-2.555, 3.832, 0.903], [-5.11, 6.387, 0.903], [0.0, 1.278, 0.903], [0.0, 3.832, 0.903], [-1.278, 3.832, 1.807], [-1.278, 6.387, 1.807], [1.278, 3.832, 1.807], [-1.278, 1.278, 1.807], [-3.832, 3.832, 1.807], [-3.832, 6.387, 1.807], [-6.387, 3.832, 1.807], [-1.278, 5.11, 2.71], [-3.832, 2.555, 2.71], [1.278, 5.11, 2.71], [-1.278, 2.555, 2.71], [-3.832, 5.11, 2.71], [-6.387, 2.555, 2.71], [-6.387, 5.11, 2.71], [0.002, 2.559, 3.601], [0.001, 5.109, 3.595], [-5.111, 5.112, 3.595], [0.0, 0.003, 3.602], [-2.555, 2.567, 3.609], [-2.553, 5.1, 3.605], [-5.109, 2.554, 3.598], [-2.553, 6.376, 4.506], [-5.111, 3.842, 4.515], [-5.115, 6.385, 4.511], [-2.558, 1.282, 4.511], [-0.01, 3.838, 4.515], [0.0, 1.284, 4.52], [-2.559, 3.831, 4.547], [-3.83, 6.37, 5.372], [-1.279, 6.385, 5.372], [-6.371, 3.835, 5.381], [-1.279, 1.278, 5.376], [1.257, 3.84, 5.39], [-3.856, 3.843, 5.428], [-1.268, 3.823, 5.418], [-6.368, 2.572, 6.279], [1.272, 5.1, 6.323], [-1.269, 5.092, 6.329], [-3.851, 2.562, 6.337], [-3.85, 5.129, 6.34], [-1.258, 2.541, 6.352], [1.265, 2.617, 6.359], [-5.131, 2.29, 7.058], [0.006, 5.377, 7.077], [0.029, 2.247, 7.08], [-5.079, 7.537, 7.193], [-2.597, 5.069, 7.258], [-5.119, 5.398, 7.262], [-2.574, 2.555, 7.318], [-2.58, 1.22, 8.119], [-2.694, 6.467, 8.127], [0.15, 1.229, 8.145], [-2.538, 3.794, 8.2], [-5.158, 4.758, 8.589], [-6.412, 4.265, 9.166], [-4.521, 6.748, 9.473], [-1.541, 5.269, 9.51], [-1.283, 1.866, 9.714], [-4.145, 3.434, 9.966], [0.544, 3.85, 10.321], [-3.117, 1.351, 11.721], [-6.404, 4.332, 11.834], [-3.266, 6.027, 12.164], [-1.416, 3.584, 12.351], [1.615, 5.03, 12.616], [-4.124, 3.301, 12.882], [-5.136, 5.422, 14.164], [-0.71, 6.201, 14.461], [-0.14, 2.655, 14.797], [-6.016, 2.647, 14.859], [-2.907, 4.233, 15.283], [1.534, 4.979, 15.443], [-2.027, 2.027, 16.812], [-5.196, 5.38, 17.022]]}, "structure_relaxed_in_r2scan": {"lattice_angstrom": [[2.555, 5.11, 0.0], [-7.665, 2.555, 0.0], [-2.447, -0.155, 29.672]], "species": ["Zr", "Zr", "Zr", "Si", "Si", "Zr", "Zr", "Zr", "Zr", "N", "B", "N", "N", "N", "N", "B", "B", "B", "B", "B", "B", "B", "N", "N", "N", "N", "N", "N", "N", "B", "B", "B", "B", "B", "B", "B", "N", "N", "N", "N", "N", "N", "N", "B", "B", "B", "B", "B", "B", "B", "N", "N", "N", "N", "N", "N", "N", "B", "B", "B", "B", "B", "B", "B", "N", "N", "N", "N", "N", "N", "N", "B", "B", "B", "B", "B", "B", "B", "N", "N", "N", "N", "N", "N", "N", "B", "B", "B", "B", "B", "B", "B", "N", "N", "N", "N", "N", "N", "N", "B", "B", "B", "B", "B", "B", "B", "N", "N", "N", "N", "N", "N", "N", "B", "B", "B", "B", "B", "B", "B", "N", "N", "N", "N", "N", "N", "N", "B", "B", "B", "B", "B", "B", "B", "N", "N", "N", "N", "N", "B", "Zr", "Zr", "Zr", "Zr", "Si", "Si", "Zr", "Zr", "Zr", "Zr", "Si", "Si", "Zr", "Zr", "Zr", "Zr", "Si", "Si", "Zr"], "cartesian_positions_angstrom": [[2.228, 4.554, -12.296], [-2.132, 2.01, -12.31], [-4.901, 3.67, -12.044], [-0.478, 4.259, -11.56], [-4.046, 1.717, -10.472], [0.5, 2.091, -9.949], [-4.063, 6.42, -9.7], [-2.352, 3.728, -9.48], [0.688, 5.407, -9.269], [-7.478, 2.768, -8.639], [-3.979, 1.817, -8.408], [1.302, 2.711, -8.173], [-1.253, 2.47, -8.16], [-3.728, 5.074, -8.158], [-1.208, 5.325, -8.044], [-5.086, 5.119, -7.37], [0.033, 2.59, -7.299], [-2.47, 2.483, -7.224], [-0.218, 0.066, -7.239], [-2.535, 5.119, -7.209], [-4.913, 2.463, -7.162], [-0.003, 5.132, -7.065], [-5.112, 3.784, -6.427], [-5.116, 6.409, -6.382], [-0.014, 1.299, -6.334], [-2.537, 3.808, -6.336], [-0.014, 3.823, -6.296], [-2.564, 6.379, -6.27], [-2.54, 1.29, -6.234], [-6.391, 3.812, -5.468], [1.284, 3.818, -5.442], [-3.824, 3.825, -5.454], [-1.274, 3.815, -5.413], [-3.86, 6.406, -5.439], [-1.26, 1.292, -5.384], [-3.825, 1.281, -5.365], [-3.841, 5.106, -4.543], [-6.375, 5.099, -4.538], [-6.392, 2.556, -4.527], [1.29, 5.099, -4.507], [-1.276, 5.101, -4.504], [-3.84, 2.568, -4.506], [-1.271, 2.558, -4.49], [2.559, 5.11, -3.616], [0.01, 2.554, -3.617], [-5.118, 2.562, -3.617], [-5.107, 5.104, -3.63], [0.006, 5.106, -3.611], [-2.555, 2.559, -3.607], [-2.555, 5.109, -3.62], [0.0, 1.278, -2.71], [0.0, 3.832, -2.71], [-5.11, 3.832, -2.71], [-5.11, 6.387, -2.71], [-2.555, 1.278, -2.71], [-2.555, 3.832, -2.71], [-2.555, 6.387, -2.71], [-3.832, 6.387, -1.807], [-6.387, 3.832, -1.807], [-1.278, 6.387, -1.807], [-3.832, 3.832, -1.807], [1.278, 3.832, -1.807], [-1.278, 1.278, -1.807], [-1.278, 3.832, -1.807], [-6.387, 2.555, -0.903], [-6.387, 5.11, -0.903], [-3.832, 2.555, -0.903], [-3.832, 5.11, -0.903], [1.278, 5.11, -0.903], [-1.278, 2.555, -0.903], [-1.278, 5.11, -0.903], [-2.555, 5.11, 0.0], [-5.11, 2.555, 0.0], [0.0, 5.11, 0.0], [-2.555, 2.555, 0.0], [-5.11, 5.11, 0.0], [0.0, 0.0, 0.0], [0.0, 2.555, 0.0], [-2.555, 6.387, 0.903], [-5.11, 3.832, 0.903], [-2.555, 1.278, 0.903], [-2.555, 3.832, 0.903], [-5.11, 6.387, 0.903], [0.0, 1.278, 0.903], [0.0, 3.832, 0.903], [-1.278, 3.832, 1.807], [-1.278, 6.387, 1.807], [1.278, 3.832, 1.807], [-1.278, 1.278, 1.807], [-3.832, 3.832, 1.807], [-3.832, 6.387, 1.807], [-6.387, 3.832, 1.807], [-1.278, 5.11, 2.71], [-3.832, 2.555, 2.71], [1.278, 5.11, 2.71], [-1.278, 2.555, 2.71], [-3.832, 5.11, 2.71], [-6.387, 2.555, 2.71], [-6.387, 5.11, 2.71], [-0.0, 2.559, 3.606], [-0.002, 5.102, 3.607], [-5.111, 5.116, 3.603], [0.001, 0.006, 3.607], [-2.556, 2.552, 3.614], [-2.553, 5.101, 3.609], [-5.109, 2.56, 3.604], [-2.55, 6.381, 4.503], [-5.107, 3.844, 4.509], [-5.12, 6.394, 4.512], [-2.552, 1.27, 4.518], [0.002, 3.831, 4.519], [-0.003, 1.287, 4.52], [-2.555, 3.824, 4.528], [-3.831, 6.362, 5.381], [-1.275, 6.378, 5.402], [-6.371, 3.842, 5.398], [-1.277, 1.281, 5.42], [1.263, 3.839, 5.424], [-3.849, 3.834, 5.428], [-1.27, 3.825, 5.438], [-6.372, 2.569, 6.271], [1.285, 5.1, 6.336], [-1.28, 5.096, 6.328], [-3.854, 2.563, 6.336], [-3.849, 5.111, 6.321], [-1.264, 2.541, 6.344], [1.276, 2.595, 6.347], [-5.132, 2.288, 7.059], [0.009, 5.289, 7.136], [0.018, 2.367, 7.164], [-5.073, 7.605, 7.2], [-2.607, 5.063, 7.276], [-5.107, 5.314, 7.218], [-2.575, 2.553, 7.321], [-2.56, 1.235, 8.097], [-2.697, 6.436, 8.091], [0.18, 1.228, 8.149], [-2.552, 3.795, 8.217], [-5.128, 4.698, 8.513], [-6.34, 4.21, 9.161], [-4.511, 6.751, 9.445], [-1.444, 5.35, 9.491], [-1.236, 2.054, 9.616], [-4.053, 3.516, 9.969], [0.616, 3.904, 10.343], [-3.036, 1.405, 11.687], [-6.333, 4.359, 11.771], [-3.222, 6.064, 12.127], [-1.35, 3.639, 12.316], [1.684, 5.111, 12.595], [-4.05, 3.329, 12.867], [-5.073, 5.467, 14.129], [-0.6, 6.25, 14.438], [-0.083, 2.692, 14.772], [-5.939, 2.693, 14.84], [-2.832, 4.291, 15.244], [1.618, 4.987, 15.398], [-1.943, 2.125, 16.781], [-5.114, 5.396, 16.963]]}}, {"contact_face": "(310)", "contact_strains_percent": [-2.5, -3.5], "area_angstrom2": 52.2, "formula": "B81N83Si12Zr24", "electron_barrier_eV": 3.04, "hole_barrier_eV": 2.74, "interface_energy_J_per_m2": 3.37, "rough_electron_barriers_at_the_semiconductors_upper_and_lower_faces_from_the_field_in_its_middle_eV": [2.66, 3.42], "k_mesh": [6, 4, 1], "largest_force_eV_per_angstrom": 0.287, "relaxation_settled": true, "thickest_mixed_layer_angstrom": 0.0, "contact_atoms": 36, "contact_atoms_over_3.6_angstrom_from_the_semiconductors": 24, "structure_from_the_learned_potential": {"lattice_angstrom": [[-5.11, 0.0, 0.0], [-2.555, -10.22, 0.0], [2.246, 0.832, 31.907]], "species": ["Zr", "Zr", "Si", "Si", "Zr", "Zr", "Zr", "Si", "Si", "Zr", "Zr", "Zr", "N", "N", "N", "N", "N", "N", "B", "B", "B", "B", "B", "B", "B", "B", "N", "N", "N", "N", "N", "N", "N", "N", "B", "B", "B", "B", "B", "B", "B", "B", "N", "N", "N", "N", "N", "N", "N", "N", "B", "B", "B", "B", "B", "B", "B", "B", "N", "N", "N", "N", "N", "N", "N", "N", "B", "B", "B", "B", "B", "B", "B", "B", "N", "N", "N", "N", "N", "N", "N", "N", "B", "B", "B", "B", "B", "B", "B", "B", "N", "N", "N", "N", "N", "N", "N", "N", "B", "B", "B", "B", "B", "B", "B", "B", "N", "N", "N", "N", "N", "N", "N", "N", "B", "B", "B", "B", "B", "B", "B", "B", "N", "N", "N", "N", "N", "N", "N", "N", "B", "B", "B", "B", "B", "B", "B", "B", "N", "N", "N", "N", "N", "N", "N", "N", "B", "B", "B", "B", "B", "B", "B", "B", "N", "N", "N", "N", "N", "N", "N", "N", "B", "B", "B", "B", "B", "B", "B", "B", "N", "N", "N", "N", "B", "N", "Zr", "Zr", "Zr", "Si", "Zr", "Si", "Zr", "Zr", "Si", "Si", "Zr", "Zr", "Zr", "Zr", "Si", "Si", "Zr", "Zr", "Zr", "Zr", "Si", "Si", "Zr", "Zr"], "cartesian_positions_angstrom": [[-6.369, -7.491, -13.898], [-3.811, -0.695, -13.835], [-5.108, -3.181, -13.523], [-2.516, -3.18, -13.519], [-3.813, -5.6, -13.34], [-3.813, -8.989, -13.193], [-1.248, -1.308, -11.818], [-5.054, -7.294, -11.469], [-2.575, -7.35, -11.429], [-1.269, -4.831, -11.367], [-3.815, -2.78, -11.134], [-6.308, -9.776, -11.126], [-5.075, -1.117, -9.991], [-2.578, -1.145, -9.992], [-5.135, -6.462, -9.928], [-2.528, -6.463, -9.921], [-5.12, -3.841, -9.882], [-2.546, -3.862, -9.874], [-1.278, -1.215, -9.119], [-3.834, -6.384, -9.109], [-3.831, -1.235, -9.055], [-6.385, -6.429, -9.052], [-1.276, -3.801, -9.025], [-3.835, -3.896, -9.01], [-6.005, -8.927, -8.806], [-4.278, -8.932, -8.756], [-1.273, -2.505, -8.149], [-3.831, -7.672, -8.129], [-3.829, -10.194, -8.132], [-3.832, -2.545, -8.128], [-3.832, -5.148, -8.128], [-6.388, -5.127, -8.123], [-6.386, -10.209, -8.082], [-6.393, -7.667, -8.084], [-2.552, -2.539, -7.238], [-5.108, -2.534, -7.236], [-2.548, -5.125, -7.225], [-5.116, -5.117, -7.226], [-2.556, -10.2, -7.214], [-2.561, -7.682, -7.204], [-2.558, -0.018, -7.158], [-5.116, -7.638, -7.161], [-5.11, -3.823, -6.34], [-2.554, -3.827, -6.341], [-5.113, -1.268, -6.323], [-2.558, -6.392, -6.309], [-2.565, -8.948, -6.298], [-2.552, -1.285, -6.303], [-5.108, -6.377, -6.298], [-5.104, -8.939, -6.292], [-1.277, -3.828, -5.429], [-3.832, -3.829, -5.427], [-6.389, -6.386, -5.404], [-3.837, -1.277, -5.408], [-3.831, -6.382, -5.401], [-1.271, -1.284, -5.404], [-6.391, -8.942, -5.397], [-3.829, -8.942, -5.388], [-1.275, -5.105, -4.519], [-1.276, -2.561, -4.512], [-3.832, -5.103, -4.516], [-3.832, -2.553, -4.517], [-6.391, -7.664, -4.508], [-6.388, -10.221, -4.51], [-3.833, -10.222, -4.506], [-3.83, -7.663, -4.505], [-5.11, -10.22, -3.608], [-5.109, -7.664, -3.609], [-5.106, -5.108, -3.614], [-2.554, -10.219, -3.608], [-2.554, -7.665, -3.605], [-2.554, -5.107, -3.617], [-2.554, -2.556, -3.613], [-5.109, -2.558, -3.613], [-5.11, -8.942, -2.71], [-5.11, -6.387, -2.71], [-5.11, -3.832, -2.71], [-2.555, -8.942, -2.71], [-2.555, -6.387, -2.71], [-2.555, -3.832, -2.71], [-2.555, -1.278, -2.71], [-5.11, -1.278, -2.71], [-1.278, -1.278, -1.807], [-3.832, -8.942, -1.807], [-3.832, -6.387, -1.807], [-3.832, -1.278, -1.807], [-6.387, -8.942, -1.807], [-6.387, -6.387, -1.807], [-1.278, -3.832, -1.807], [-3.832, -3.832, -1.807], [-1.278, 0.0, -0.903], [-3.832, -7.665, -0.903], [-3.832, -5.11, -0.903], [-3.832, 0.0, -0.903], [-6.387, -7.665, -0.903], [-6.387, -5.11, -0.903], [-1.278, -2.555, -0.903], [-3.832, -2.555, -0.903], [-5.11, -2.555, 0.0], [0.0, 0.0, 0.0], [-2.555, -7.665, 0.0], [-2.555, -2.555, 0.0], [-2.555, 0.0, 0.0], [-5.11, -7.665, 0.0], [-5.11, -5.11, 0.0], [-2.555, -5.11, 0.0], [-5.11, -1.278, 0.903], [-2.555, -8.942, 0.903], [-2.555, -6.387, 0.903], [-2.555, -1.278, 0.903], [-5.11, -8.942, 0.903], [-5.11, -6.387, 0.903], [-5.11, -3.832, 0.903], [-2.555, -3.832, 0.903], [-3.832, -3.832, 1.807], [-3.832, -1.278, 1.807], [-6.387, -8.942, 1.807], [-1.278, -3.832, 1.807], [-1.278, -1.278, 1.807], [-3.832, -8.942, 1.807], [-3.832, -6.387, 1.807], [-6.387, -6.387, 1.807], [-3.832, -2.555, 2.71], [-3.832, 0.0, 2.71], [-6.387, -7.665, 2.71], [-1.278, -2.555, 2.71], [-1.278, 0.0, 2.71], [-3.832, -7.665, 2.71], [-3.832, -5.11, 2.71], [-6.387, -5.11, 2.71], [-2.562, -5.108, 3.607], [-2.559, -2.561, 3.598], [-2.549, 0.004, 3.591], [-5.098, -5.109, 3.613], [-5.107, -2.567, 3.606], [-0.007, -0.001, 3.598], [-2.565, -7.657, 3.597], [-5.097, -7.658, 3.601], [-2.566, -8.938, 4.499], [-5.102, -8.944, 4.498], [-2.56, -1.274, 4.498], [-5.091, -6.391, 4.512], [-2.561, -6.388, 4.512], [-2.56, -3.833, 4.51], [-5.105, -3.832, 4.518], [-5.114, -1.283, 4.513], [-6.398, -8.926, 5.349], [-6.368, -6.386, 5.374], [-3.834, -1.299, 5.385], [-1.276, -3.832, 5.384], [-1.29, -1.291, 5.387], [-3.826, -8.912, 5.396], [-3.833, -6.387, 5.426], [-3.83, -3.839, 5.422], [-6.369, -7.701, 6.26], [-6.359, -5.093, 6.261], [-3.848, -0.01, 6.29], [-3.854, -10.214, 6.313], [-1.298, -2.554, 6.313], [-3.831, -2.561, 6.328], [-3.833, -7.665, 6.375], [-3.822, -5.126, 6.368], [-5.152, -9.947, 7.014], [-2.502, -7.559, 7.129], [-2.487, -5.261, 7.124], [-2.565, -2.535, 7.149], [-5.11, -0.113, 7.198], [-5.144, -7.7, 7.274], [-5.117, -2.559, 7.276], [-5.114, -5.061, 7.287], [-5.203, -9.041, 8.105], [-5.449, -6.402, 8.123], [-5.134, -1.246, 8.105], [-5.173, -3.793, 8.131], [-1.987, -6.434, 8.284], [-2.585, -2.211, 8.524], [-1.606, -0.403, 9.329], [-1.805, -4.037, 9.384], [-6.705, -8.826, 9.774], [-5.215, -6.446, 9.923], [-4.23, -2.102, 9.94], [-2.858, -6.462, 10.103], [-4.128, -4.633, 11.642], [-4.15, -8.121, 11.718], [-2.906, -0.309, 11.756], [-0.29, -0.289, 11.764], [-1.571, -2.73, 12.172], [-1.512, -6.146, 12.374], [-6.686, -8.766, 13.669], [-4.134, -1.907, 13.734], [-5.396, -4.335, 14.091], [-2.832, -4.342, 14.08], [-4.114, -6.801, 14.361], [-4.134, -10.227, 14.38], [-1.568, -2.574, 15.838], [-1.564, -6.01, 15.938], [-2.847, -8.46, 16.207], [-5.396, -8.46, 16.206], [-4.123, -0.68, 16.483], [-4.12, -4.094, 16.588]]}, "structure_relaxed_in_r2scan": {"lattice_angstrom": [[-5.11, 0.0, 0.0], [-2.555, -10.22, 0.0], [2.2, 0.818, 31.896]], "species": ["Zr", "Zr", "Si", "Si", "Zr", "Zr", "Zr", "Si", "Si", "Zr", "Zr", "Zr", "N", "N", "N", "N", "N", "N", "B", "B", "B", "B", "B", "B", "B", "B", "N", "N", "N", "N", "N", "N", "N", "N", "B", "B", "B", "B", "B", "B", "B", "B", "N", "N", "N", "N", "N", "N", "N", "N", "B", "B", "B", "B", "B", "B", "B", "B", "N", "N", "N", "N", "N", "N", "N", "N", "B", "B", "B", "B", "B", "B", "B", "B", "N", "N", "N", "N", "N", "N", "N", "N", "B", "B", "B", "B", "B", "B", "B", "B", "N", "N", "N", "N", "N", "N", "N", "N", "B", "B", "B", "B", "B", "B", "B", "B", "N", "N", "N", "N", "N", "N", "N", "N", "B", "B", "B", "B", "B", "B", "B", "B", "N", "N", "N", "N", "N", "N", "N", "N", "B", "B", "B", "B", "B", "B", "B", "B", "N", "N", "N", "N", "N", "N", "N", "N", "B", "B", "B", "B", "B", "B", "B", "B", "N", "N", "N", "N", "N", "N", "N", "N", "B", "B", "B", "B", "B", "B", "B", "B", "N", "N", "N", "N", "B", "N", "Zr", "Zr", "Zr", "Si", "Zr", "Si", "Zr", "Zr", "Si", "Si", "Zr", "Zr", "Zr", "Zr", "Si", "Si", "Zr", "Zr", "Zr", "Zr", "Si", "Si", "Zr", "Zr"], "cartesian_positions_angstrom": [[-6.36, -7.469, -13.867], [-3.796, -0.676, -13.854], [-5.1, -3.155, -13.54], [-2.503, -3.16, -13.525], [-3.808, -5.593, -13.38], [-3.803, -8.974, -13.212], [-1.22, -1.298, -11.813], [-5.073, -7.336, -11.462], [-2.546, -7.418, -11.398], [-1.27, -4.866, -11.322], [-3.81, -2.76, -11.095], [-6.3, -9.789, -11.154], [-5.068, -1.12, -9.989], [-2.572, -1.157, -10.004], [-5.139, -6.442, -9.946], [-2.532, -6.445, -9.938], [-5.113, -3.848, -9.905], [-2.539, -3.862, -9.898], [-1.272, -1.22, -9.126], [-3.84, -6.377, -9.125], [-3.827, -1.21, -9.051], [-6.388, -6.439, -9.053], [-1.272, -3.809, -9.028], [-3.828, -3.902, -9.008], [-6.046, -8.94, -8.897], [-4.286, -8.946, -8.759], [-1.272, -2.515, -8.166], [-3.831, -7.681, -8.143], [-3.828, -10.209, -8.13], [-3.826, -2.547, -8.137], [-3.833, -5.146, -8.127], [-6.386, -5.122, -8.121], [-6.38, -10.226, -8.073], [-6.387, -7.679, -8.098], [-2.545, -2.544, -7.252], [-5.111, -2.538, -7.255], [-2.549, -5.126, -7.235], [-5.115, -5.116, -7.234], [-2.552, -10.213, -7.221], [-2.555, -7.687, -7.234], [-2.568, -0.03, -7.174], [-5.126, -7.645, -7.192], [-5.11, -3.823, -6.336], [-2.552, -3.828, -6.338], [-5.108, -1.28, -6.317], [-2.555, -6.399, -6.325], [-2.562, -8.948, -6.314], [-2.55, -1.29, -6.302], [-5.109, -6.386, -6.314], [-5.11, -8.946, -6.301], [-1.277, -3.832, -5.433], [-3.831, -3.833, -5.436], [-6.39, -6.389, -5.418], [-3.835, -1.282, -5.41], [-3.829, -6.384, -5.424], [-1.271, -1.283, -5.413], [-6.392, -8.941, -5.412], [-3.833, -8.944, -5.408], [-1.276, -5.111, -4.52], [-1.278, -2.559, -4.515], [-3.831, -5.11, -4.52], [-3.831, -2.562, -4.517], [-6.391, -7.666, -4.51], [-6.387, -10.218, -4.513], [-3.832, -10.222, -4.508], [-3.832, -7.662, -4.516], [-5.111, -10.221, -3.61], [-5.108, -7.664, -3.613], [-5.108, -5.108, -3.617], [-2.553, -10.222, -3.612], [-2.558, -7.663, -3.611], [-2.554, -5.107, -3.618], [-2.555, -2.557, -3.614], [-5.11, -2.558, -3.617], [-5.11, -8.942, -2.71], [-5.11, -6.387, -2.71], [-5.11, -3.832, -2.71], [-2.555, -8.942, -2.71], [-2.555, -6.387, -2.71], [-2.555, -3.832, -2.71], [-2.555, -1.278, -2.71], [-5.11, -1.278, -2.71], [-1.278, -1.278, -1.807], [-3.832, -8.942, -1.807], [-3.832, -6.387, -1.807], [-3.832, -1.278, -1.807], [-6.387, -8.942, -1.807], [-6.387, -6.387, -1.807], [-1.278, -3.832, -1.807], [-3.832, -3.832, -1.807], [-1.278, 0.0, -0.903], [-3.832, -7.665, -0.903], [-3.832, -5.11, -0.903], [-3.832, 0.0, -0.903], [-6.387, -7.665, -0.903], [-6.387, -5.11, -0.903], [-1.278, -2.555, -0.903], [-3.832, -2.555, -0.903], [-5.11, -2.555, 0.0], [0.0, 0.0, 0.0], [-2.555, -7.665, 0.0], [-2.555, -2.555, 0.0], [-2.555, 0.0, 0.0], [-5.11, -7.665, 0.0], [-5.11, -5.11, 0.0], [-2.555, -5.11, 0.0], [-5.11, -1.278, 0.903], [-2.555, -8.942, 0.903], [-2.555, -6.387, 0.903], [-2.555, -1.278, 0.903], [-5.11, -8.942, 0.903], [-5.11, -6.387, 0.903], [-5.11, -3.832, 0.903], [-2.555, -3.832, 0.903], [-3.832, -3.832, 1.807], [-3.832, -1.278, 1.807], [-6.387, -8.942, 1.807], [-1.278, -3.832, 1.807], [-1.278, -1.278, 1.807], [-3.832, -8.942, 1.807], [-3.832, -6.387, 1.807], [-6.387, -6.387, 1.807], [-3.832, -2.555, 2.71], [-3.832, 0.0, 2.71], [-6.387, -7.665, 2.71], [-1.278, -2.555, 2.71], [-1.278, 0.0, 2.71], [-3.832, -7.665, 2.71], [-3.832, -5.11, 2.71], [-6.387, -5.11, 2.71], [-2.557, -5.104, 3.621], [-2.558, -2.56, 3.612], [-2.554, -0.0, 3.605], [-5.104, -5.107, 3.614], [-5.108, -2.566, 3.613], [-0.005, -0.005, 3.606], [-2.559, -7.656, 3.605], [-5.105, -7.664, 3.602], [-2.568, -8.939, 4.504], [-5.106, -8.938, 4.51], [-2.561, -1.276, 4.514], [-5.094, -6.393, 4.512], [-2.553, -6.39, 4.525], [-2.554, -3.829, 4.531], [-5.1, -3.834, 4.529], [-5.116, -1.285, 4.516], [-6.403, -8.922, 5.369], [-6.361, -6.385, 5.399], [-3.84, -1.297, 5.408], [-1.268, -3.829, 5.426], [-1.288, -1.287, 5.412], [-3.83, -8.914, 5.415], [-3.835, -6.386, 5.445], [-3.826, -3.84, 5.452], [-6.373, -7.697, 6.275], [-6.358, -5.1, 6.288], [-3.861, -0.003, 6.289], [-3.86, -10.213, 6.314], [-1.278, -2.539, 6.336], [-3.826, -2.557, 6.343], [-3.832, -7.664, 6.379], [-3.816, -5.13, 6.383], [-5.169, -9.954, 7.018], [-2.51, -7.604, 7.161], [-2.491, -5.256, 7.152], [-2.549, -2.53, 7.173], [-5.112, -0.034, 7.231], [-5.149, -7.704, 7.296], [-5.106, -2.55, 7.317], [-5.117, -5.058, 7.325], [-5.216, -9.059, 8.126], [-5.444, -6.412, 8.14], [-5.109, -1.203, 8.123], [-5.137, -3.79, 8.182], [-1.995, -6.441, 8.296], [-2.558, -2.164, 8.542], [-1.585, -0.373, 9.343], [-1.835, -4.027, 9.378], [-6.738, -8.821, 9.765], [-5.252, -6.426, 9.957], [-4.244, -2.107, 9.954], [-2.866, -6.453, 10.141], [-4.169, -4.599, 11.676], [-4.16, -8.115, 11.747], [-2.941, -0.299, 11.776], [-0.313, -0.289, 11.811], [-1.614, -2.724, 12.183], [-1.563, -6.124, 12.402], [-6.72, -8.766, 13.677], [-4.17, -1.906, 13.741], [-5.437, -4.317, 14.111], [-2.87, -4.323, 14.1], [-4.142, -6.781, 14.347], [-4.17, -10.225, 14.383], [-1.6, -2.555, 15.839], [-1.602, -5.996, 15.934], [-2.887, -8.442, 16.191], [-5.427, -8.443, 16.186], [-4.161, -0.667, 16.489], [-4.153, -4.074, 16.588]]}}], "notes_on_the_results": {"notes": ["the search could add or remove atoms at the chemical potentials given, as if from a reservoir, and the interface energy includes what that gained; had the two crystals been their only source, with pure elements left over, the same cells would give 3.73 J/m², or less if those elements reacted in turn"]}, "run_times": ["structure search with the learned potential PET-MAD, 3 runs (159 to 200 atoms): 661 to 1,429 s each on 16 vCPUs (AMD EPYC, Intel Xeon).", "r²SCAN relaxation in our DFT code, 2 runs (159 to 200 atoms): 318 to 649 s each on 16 vCPUs (AMD EPYC).", "r²SCAN single point in our DFT code (159 atoms): 484 s on 16 vCPUs (AMD EPYC).", "r²SCAN single point in our DFT code (200 atoms): 163 s on 16 vCPUs (AMD EPYC)."]}